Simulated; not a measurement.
{"material": "amorphous Sc₀.₆Ti₀.₄O₁.₇ on GaN", "family": "amorphous insulators on GaN and silicon carbide", "design": {"channel": "GaN", "host": "Sc", "guest": "Ti", "share": 0.4, "nitrogen": 0}, "what": "one periodic stack of amorphous Sc₀.₆Ti₀.₄O₁.₇ and GaN(0001), with two interfaces", "formula": "Ga120Sc24Ti16H18N120O77", "method": "Quenched from the melt with the learned potential PET-MAD, and partly relaxed in r²SCAN with the channel's inner planes held. The barriers use this stack's line-up, HSE06 edges for the channel, and dielectric-dependent PBE0 edges for the vibrating glass. The channel is two mirrored halves, whose backs are capped with hydrogen and face each other across a gap.", "check_against_measurements": {"summary": "Barriers for holes were compared with 18 photoemission values from three groups, mostly of simple oxides on GaN. A change of insulator within one group's values was 0.63 eV off, against 1.03 eV for predicting no change, but among the metal oxides alone it was hardly better than predicting no change. Barriers for electrons failed the same check (1.6 eV off, no better than no change), and oxynitrides, the interface's own dipole and the other properties are unchecked.", "properties": {"barrier for holes": {"bar": "missed, with an error in a change of 0.63 eV, where 0.5 was allowed and predicting no change gives 1.03", "least_change_taken_as_resolved": "0.65 eV"}}, "failed": {"barrier for electrons": "an error in a change of 1.63 eV, against a bar of 0.50 and 1.60 for predicting no change"}}, "known_limit": "Against 12 measured cases on GaN and SiC, ten of this method's conduction edges were within about 0.8 eV, as often high as low. MgO's was about 3 eV too low, and that of an oxide of Al and Ti 1.5 eV too high. So a change in the barrier for electrons between insulators was no better than predicting none.", "caveats": ["By our own rule, a cell is partly crystallised if its cations' strongest Bragg peak is over half a perfect crystal's. Glassy ones have 0.15 to 0.4 of it, and some lie between.", "The hybrid's gaps of these glasses can miss those of real films by about 2 eV either way. Silica's is 9.9 eV against a measured 8.9 (Afanas'ev and Stesmans, 2000), and MgO's barriers on GaN are 2.3 eV for holes and 0.1 for electrons, against a measured 1.2 and 2.8 (Supardan and colleagues, 2019)."], "quench_ps": 13.8, "partly_crystallised": false, "strongest_bragg_peak_of_the_cations": 0.289, "barriers_ev": {"electrons": 2.073, "holes": 0.004}, "r2scan_gap_at_one_k_point_ev": 1.846, "largest_force_left_ev_angstrom": 0.104, "structure_from_learned_potential": {"lattice_angstrom": [[9.567, 5.524, 0.0], [-9.567, 5.524, 0.0], [0.0, 0.0, 46.507]], "sites_fractional": [["Ga", 0.0005, 0.5039, 0.6031], ["Ga", 0.1663, 0.8352, 0.6024], ["Ga", 0.9983, 0.0012, 0.6018], ["Ga", 0.1638, 0.3327, 0.6025], ["Ga", 0.3319, 0.6696, 0.6034], ["Ga", 0.3317, 0.1686, 0.603], ["Ga", 0.4985, 0.4996, 0.6021], ["Ga", 0.6637, 0.8322, 0.6038], ["Ga", 0.4972, 0.0004, 0.6052], ["Ga", 0.6657, 0.3358, 0.6008], ["Ga", 0.8338, 0.6683, 0.6021], ["Ga", 0.8316, 0.1671, 0.6032], ["N", 0.1672, 0.6694, 0.5892], ["N", 0.3331, 0.0023, 0.5899], ["N", 0.1653, 0.1676, 0.589], ["N", 0.3309, 0.5017, 0.5897], ["N", 0.4992, 0.8348, 0.59], ["N", 0.4959, 0.3333, 0.5881], ["N", 0.6655, 0.6675, 0.5894], ["N", 0.8293, 0.9985, 0.5894], ["N", 0.6638, 0.1653, 0.5901], ["N", 0.8351, 0.503, 0.5889], ["N", 0.0004, 0.8354, 0.5887], ["N", 0.9981, 0.3349, 0.5894], ["Ga", 0.1669, 0.667, 0.5473], ["Ga", 0.3338, 0.0005, 0.5478], ["Ga", 0.1669, 0.1669, 0.5472], ["Ga", 0.333, 0.5004, 0.5475], ["Ga", 0.5, 0.8337, 0.5479], ["Ga", 0.4989, 0.3332, 0.5468], ["Ga", 0.6666, 0.6671, 0.5474], ["Ga", 0.8325, 0.9996, 0.5475], ["Ga", 0.6659, 0.1656, 0.5478], ["Ga", 0.8341, 0.5007, 0.5471], ["Ga", 0.0004, 0.8337, 0.5471], ["Ga", 0.9997, 0.3335, 0.5475], ["N", 0.0, 0.5, 0.5337], ["N", 0.1667, 0.8333, 0.5337], ["N", 0.0, 0.0, 0.5337], ["N", 0.1667, 0.3333, 0.5337], ["N", 0.3333, 0.6667, 0.5337], ["N", 0.3333, 0.1667, 0.5337], ["N", 0.5, 0.5, 0.5337], ["N", 0.6667, 0.8333, 0.5337], ["N", 0.5, 0.0, 0.5337], ["N", 0.6667, 0.3333, 0.5337], ["N", 0.8333, 0.6667, 0.5337], ["N", 0.8333, 0.1667, 0.5337], ["Ga", 0.0, 0.5, 0.4916], ["Ga", 0.1667, 0.8333, 0.4916], ["Ga", 0.0, 0.0, 0.4916], ["Ga", 0.1667, 0.3333, 0.4916], ["Ga", 0.3333, 0.6667, 0.4916], ["Ga", 0.3333, 0.1667, 0.4916], ["Ga", 0.5, 0.5, 0.4916], ["Ga", 0.6667, 0.8333, 0.4916], ["Ga", 0.5, 0.0, 0.4916], ["Ga", 0.6667, 0.3333, 0.4916], ["Ga", 0.8333, 0.6667, 0.4916], ["Ga", 0.8333, 0.1667, 0.4916], ["N", 0.1667, 0.6667, 0.4778], ["N", 0.3333, 1.0, 0.4778], ["N", 0.1667, 0.1667, 0.4778], ["N", 0.3333, 0.5, 0.4778], ["N", 0.5, 0.8333, 0.4778], ["N", 0.5, 0.3333, 0.4778], ["N", 0.6667, 0.6667, 0.4778], ["N", 0.8333, 1.0, 0.4778], ["N", 0.6667, 0.1667, 0.4778], ["N", 0.8333, 0.5, 0.4778], ["N", 0.0, 0.8333, 0.4778], ["N", 1.0, 0.3333, 0.4778], ["Ga", 0.1667, 0.6667, 0.4358], ["Ga", 0.3333, 1.0, 0.4358], ["Ga", 0.1667, 0.1667, 0.4358], ["Ga", 0.3333, 0.5, 0.4358], ["Ga", 0.5, 0.8333, 0.4358], ["Ga", 0.5, 0.3333, 0.4358], ["Ga", 0.6667, 0.6667, 0.4358], ["Ga", 0.8333, 1.0, 0.4358], ["Ga", 0.6667, 0.1667, 0.4358], ["Ga", 0.8333, 0.5, 0.4358], ["Ga", 0.0, 0.8333, 0.4358], ["Ga", 1.0, 0.3333, 0.4358], ["N", 0.0, 0.5, 0.422], ["N", 0.1667, 0.8333, 0.422], ["N", 0.0, 0.0, 0.422], ["N", 0.1667, 0.3333, 0.422], ["N", 0.3333, 0.6667, 0.422], ["N", 0.3333, 0.1667, 0.422], ["N", 0.5, 0.5, 0.422], ["N", 0.6667, 0.8333, 0.422], ["N", 0.5, 0.0, 0.422], ["N", 0.6667, 0.3333, 0.422], ["N", 0.8333, 0.6667, 0.422], ["N", 0.8333, 0.1667, 0.422], ["Ga", 0.0, 0.5, 0.3799], ["Ga", 0.1667, 0.8333, 0.3799], ["Ga", 0.0, 0.0, 0.3799], ["Ga", 0.1667, 0.3333, 0.3799], ["Ga", 0.3333, 0.6667, 0.3799], ["Ga", 0.3333, 0.1667, 0.3799], ["Ga", 0.5, 0.5, 0.3799], ["Ga", 0.6667, 0.8333, 0.3799], ["Ga", 0.5, 0.0, 0.3799], ["Ga", 0.6667, 0.3333, 0.3799], ["Ga", 0.8333, 0.6667, 0.3799], ["Ga", 0.8333, 0.1667, 0.3799], ["N", 0.1667, 0.6667, 0.3662], ["N", 0.3333, 1.0, 0.3662], ["N", 0.1667, 0.1667, 0.3662], ["N", 0.3333, 0.5, 0.3662], ["N", 0.5, 0.8333, 0.3662], ["N", 0.5, 0.3333, 0.3662], ["N", 0.6667, 0.6667, 0.3662], ["N", 0.8333, 1.0, 0.3662], ["N", 0.6667, 0.1667, 0.3662], ["N", 0.8333, 0.5, 0.3662], ["N", 0.0, 0.8333, 0.3662], ["N", 1.0, 0.3333, 0.3662], ["H", 0.3333, 1.0, 0.3442], ["H", 0.1667, 0.1667, 0.3442], ["H", 0.3333, 0.5, 0.3442], ["H", 0.5, 0.8333, 0.3442], ["H", 0.6667, 0.6667, 0.3442], ["H", 0.6667, 0.1667, 0.3442], ["H", 0.8333, 0.5, 0.3442], ["H", 0.0, 0.8333, 0.3442], ["H", 1.0, 0.3333, 0.3442], ["Ga", 0.9974, 0.5011, 0.0067], ["Ga", 0.1732, 0.8351, 0.9998], ["Ga", 0.0009, 0.9994, 0.9983], ["Ga", 0.1658, 0.3329, 0.0064], ["Ga", 0.3304, 0.6676, 0.9998], ["Ga", 0.337, 0.1666, 0.9984], ["Ga", 0.5008, 0.5034, 0.001], ["Ga", 0.6657, 0.8336, 0.9977], ["Ga", 0.5169, 0.0107, 0.0003], ["Ga", 0.6616, 0.337, 0.9986], ["Ga", 0.839, 0.6774, 0.9984], ["Ga", 0.8067, 0.1526, 0.9988], ["N", 0.1649, 0.665, 0.0149], ["N", 0.3422, 0.0024, 0.0131], ["N", 0.1677, 0.1665, 0.013], ["N", 0.3308, 0.5008, 0.0145], ["N", 0.4998, 0.8343, 0.0131], ["N", 0.496, 0.3348, 0.014], ["N", 0.6695, 0.6712, 0.014], ["N", 0.8333, 0.0017, 0.0124], ["N", 0.6677, 0.1818, 0.0169], ["N", 0.832, 0.5046, 0.0128], ["N", 0.0066, 0.8371, 0.0138], ["N", 0.9909, 0.3265, 0.0098], ["Ga", 0.1685, 0.6688, 0.0569], ["Ga", 0.3353, 0.0007, 0.0553], ["Ga", 0.1671, 0.164, 0.056], ["Ga", 0.3353, 0.5019, 0.0567], ["Ga", 0.501, 0.8341, 0.0553], ["Ga", 0.4994, 0.3329, 0.0556], ["Ga", 0.6677, 0.6682, 0.0555], ["Ga", 0.8331, 0.9992, 0.0549], ["Ga", 0.6662, 0.1685, 0.0572], ["Ga", 0.8301, 0.5005, 0.0559], ["Ga", 0.0006, 0.8333, 0.0554], ["Ga", 0.9973, 0.3308, 0.0568], ["N", 0.0, 0.5, 0.0696], ["N", 0.1667, 0.8333, 0.0696], ["N", 0.0, 0.0, 0.0696], ["N", 0.1667, 0.3333, 0.0696], ["N", 0.3333, 0.6667, 0.0696], ["N", 0.3333, 0.1667, 0.0696], ["N", 0.5, 0.5, 0.0696], ["N", 0.6667, 0.8333, 0.0696], ["N", 0.5, 0.0, 0.0696], ["N", 0.6667, 0.3333, 0.0696], ["N", 0.8333, 0.6667, 0.0696], ["N", 0.8333, 0.1667, 0.0696], ["Ga", 0.0, 0.5, 0.1117], ["Ga", 0.1667, 0.8333, 0.1117], ["Ga", 0.0, 0.0, 0.1117], ["Ga", 0.1667, 0.3333, 0.1117], ["Ga", 0.3333, 0.6667, 0.1117], ["Ga", 0.3333, 0.1667, 0.1117], ["Ga", 0.5, 0.5, 0.1117], ["Ga", 0.6667, 0.8333, 0.1117], ["Ga", 0.5, 0.0, 0.1117], ["Ga", 0.6667, 0.3333, 0.1117], ["Ga", 0.8333, 0.6667, 0.1117], ["Ga", 0.8333, 0.1667, 0.1117], ["N", 0.1667, 0.6667, 0.1255], ["N", 0.3333, 1.0, 0.1255], ["N", 0.1667, 0.1667, 0.1255], ["N", 0.3333, 0.5, 0.1255], ["N", 0.5, 0.8333, 0.1255], ["N", 0.5, 0.3333, 0.1255], ["N", 0.6667, 0.6667, 0.1255], ["N", 0.8333, 1.0, 0.1255], ["N", 0.6667, 0.1667, 0.1255], ["N", 0.8333, 0.5, 0.1255], ["N", 0.0, 0.8333, 0.1255], ["N", 1.0, 0.3333, 0.1255], ["Ga", 0.1667, 0.6667, 0.1675], ["Ga", 0.3333, 1.0, 0.1675], ["Ga", 0.1667, 0.1667, 0.1675], ["Ga", 0.3333, 0.5, 0.1675], ["Ga", 0.5, 0.8333, 0.1675], ["Ga", 0.5, 0.3333, 0.1675], ["Ga", 0.6667, 0.6667, 0.1675], ["Ga", 0.8333, 1.0, 0.1675], ["Ga", 0.6667, 0.1667, 0.1675], ["Ga", 0.8333, 0.5, 0.1675], ["Ga", 0.0, 0.8333, 0.1675], ["Ga", 1.0, 0.3333, 0.1675], ["N", 0.0, 0.5, 0.1813], ["N", 0.1667, 0.8333, 0.1813], ["N", 0.0, 0.0, 0.1813], ["N", 0.1667, 0.3333, 0.1813], ["N", 0.3333, 0.6667, 0.1813], ["N", 0.3333, 0.1667, 0.1813], ["N", 0.5, 0.5, 0.1813], ["N", 0.6667, 0.8333, 0.1813], ["N", 0.5, 0.0, 0.1813], ["N", 0.6667, 0.3333, 0.1813], ["N", 0.8333, 0.6667, 0.1813], ["N", 0.8333, 0.1667, 0.1813], ["Ga", 0.0, 0.5, 0.2234], ["Ga", 0.1667, 0.8333, 0.2234], ["Ga", 0.0, 0.0, 0.2234], ["Ga", 0.1667, 0.3333, 0.2234], ["Ga", 0.3333, 0.6667, 0.2234], ["Ga", 0.3333, 0.1667, 0.2234], ["Ga", 0.5, 0.5, 0.2234], ["Ga", 0.6667, 0.8333, 0.2234], ["Ga", 0.5, 0.0, 0.2234], ["Ga", 0.6667, 0.3333, 0.2234], ["Ga", 0.8333, 0.6667, 0.2234], ["Ga", 0.8333, 0.1667, 0.2234], ["N", 0.1667, 0.6667, 0.2371], ["N", 0.3333, 1.0, 0.2371], ["N", 0.1667, 0.1667, 0.2371], ["N", 0.3333, 0.5, 0.2371], ["N", 0.5, 0.8333, 0.2371], ["N", 0.5, 0.3333, 0.2371], ["N", 0.6667, 0.6667, 0.2371], ["N", 0.8333, 1.0, 0.2371], ["N", 0.6667, 0.1667, 0.2371], ["N", 0.8333, 0.5, 0.2371], ["N", 0.0, 0.8333, 0.2371], ["N", 1.0, 0.3333, 0.2371], ["H", 0.3333, 1.0, 0.2591], ["H", 0.1667, 0.1667, 0.2591], ["H", 0.3333, 0.5, 0.2591], ["H", 0.5, 0.8333, 0.2591], ["H", 0.6667, 0.6667, 0.2591], ["H", 0.6667, 0.1667, 0.2591], ["H", 0.8333, 0.5, 0.2591], ["H", 0.0, 0.8333, 0.2591], ["H", 1.0, 0.3333, 0.2591], ["O", 0.3718, 0.4872, 0.8554], ["O", 0.8097, 0.0099, 0.912], ["O", 0.5135, 0.1923, 0.683], ["Ti", 0.2415, 0.8433, 0.7347], ["Sc", 0.5491, 0.5413, 0.8821], ["Ti", 0.2491, 0.7355, 0.9293], ["O", 0.8461, 0.8269, 0.6874], ["O", 0.5717, 0.1196, 0.9082], ["Sc", 0.8312, 0.0014, 0.6663], ["O", 0.0189, 0.5132, 0.6427], ["O", 0.0105, 0.0892, 0.7851], ["O", 0.864, 0.1571, 0.7415], ["Sc", 0.7189, 0.4109, 0.7235], ["Sc", 0.6379, 0.9992, 0.9281], ["O", 0.7961, 0.8802, 0.7501], ["O", 0.3211, 0.0174, 0.7167], ["O", 0.6529, 0.3573, 0.6387], ["Ti", 0.0588, 0.5268, 0.7683], ["O", 0.6748, 0.4675, 0.7952], ["O", 0.2791, 0.8979, 0.8591], ["O", 0.0131, 0.6081, 0.7978], ["O", 0.1723, 0.8249, 0.9094], ["O", 0.1528, 0.8254, 0.6427], ["O", 0.157, 0.5101, 0.6856], ["Sc", 0.1566, 0.7177, 0.8331], ["O", 0.1721, 0.6527, 0.7422], ["O", 0.1391, 0.2851, 0.8805], ["Sc", 0.1695, 0.9756, 0.9365], ["Sc", 0.2776, 0.261, 0.8514], ["Sc", 0.4302, 0.1446, 0.7513], ["O", 0.3267, 0.3276, 0.6874], ["O", 0.9997, 0.004, 0.6417], ["O", 0.0776, 0.8485, 0.7478], ["Ti", 0.1323, 0.9149, 0.8756], ["O", 0.1285, 0.0558, 0.8538], ["O", 0.0113, 0.9333, 0.9044], ["Sc", 0.4477, 0.0751, 0.8726], ["Ti", 0.838, 0.5873, 0.7801], ["Sc", 0.9795, 0.3368, 0.6673], ["O", 0.4616, 0.2486, 0.8486], ["O", 0.8875, 0.7607, 0.7985], ["O", 0.0106, 0.9871, 0.9597], ["Sc", 0.9526, 0.0665, 0.8775], ["Ti", 0.5901, 0.3053, 0.8177], ["Sc", 0.8922, 0.803, 0.7294], ["O", 0.8377, 0.8886, 0.8531], ["O", 0.3311, 0.1761, 0.6434], ["O", 0.4874, 0.6211, 0.6925], ["O", 0.5608, 0.3996, 0.9071], ["O", 0.1672, 0.5716, 0.9101], ["O", 0.0233, 0.705, 0.6883], ["O", 0.0098, 0.1689, 0.6856], ["O", 0.4424, 0.826, 0.9212], ["Ti", 0.1569, 0.1672, 0.6687], ["Ti", 0.5186, 0.3278, 0.6632], ["O", 0.5468, 0.0221, 0.8417], ["O", 0.6337, 0.4821, 0.6894], ["Sc", 0.4121, 0.9339, 0.8041], ["O", 0.8774, 0.4573, 0.7552], ["O", 0.657, 0.8293, 0.6449], ["O", 0.667, 0.6804, 0.9138], ["O", 0.3089, 0.6447, 0.9614], ["Ti", 0.7299, 0.1259, 0.8306], ["Ti", 0.2242, 0.4764, 0.884], ["O", 0.274, 0.3291, 0.8123], ["Sc", 0.2796, 0.5259, 0.82], ["Ti", 0.8413, 0.7454, 0.8394], ["Ti", 0.8396, 0.0338, 0.7702], ["Sc", 0.3246, 0.5003, 0.6651], ["O", 0.1955, 0.828, 0.9613], ["O", 0.6623, 0.8349, 0.9581], ["O", 0.3286, 0.7261, 0.8114], ["O", 0.3096, 0.8104, 0.69], ["Ti", 0.1512, 0.6581, 0.6701], ["Ti", 0.4413, 0.4464, 0.7187], ["O", 0.3108, 0.0941, 0.9012], ["O", 0.3291, 0.6702, 0.6442], ["O", 0.8597, 0.1471, 0.8541], ["O", 0.8469, 0.1656, 0.6425], ["Sc", 0.6674, 0.5281, 0.9409], ["O", 0.7419, 0.299, 0.828], ["O", 0.0052, 0.7533, 0.855], ["O", 0.1671, 0.5438, 0.851], ["O", 0.1397, 0.0031, 0.6821], ["O", 0.216, 0.8952, 0.8065], ["O", 0.8338, 0.321, 0.6964], ["O", 0.6439, 0.3472, 0.9597], ["O", 0.3847, 0.5358, 0.9066], ["Sc", 0.4814, 0.6664, 0.9382], ["O", 0.7144, 0.0333, 0.7961], ["O", 0.2545, 0.1328, 0.7673], ["O", 0.6327, 0.1992, 0.7357], ["O", 0.6866, 0.5916, 0.85], ["O", 0.843, 0.6974, 0.6415], ["Sc", 0.1029, 0.9555, 0.7859], ["O", 0.5074, 0.5227, 0.9623], ["Ti", 0.7413, 0.1556, 0.7157], ["Sc", 0.8385, 0.861, 0.9325], ["Sc", 0.6631, 0.6541, 0.6677], ["O", 0.8361, 0.688, 0.9592], ["O", 0.5033, 0.1605, 0.7935], ["Sc", 0.3379, 0.0134, 0.6738], ["O", 0.6589, 0.0722, 0.9695], ["O", 0.5173, 0.354, 0.7371], ["O", 0.3801, 0.9264, 0.7601], ["O", 0.6713, 0.9934, 0.6919], ["O", 0.3321, 0.1415, 0.9595], ["O", 0.7799, 0.6102, 0.7427], ["O", 0.3147, 0.4209, 0.7428], ["Sc", 0.1924, 0.2752, 0.7747], ["Sc", 0.4949, 0.8433, 0.6697], ["O", 0.1644, 0.326, 0.6428], ["Ti", 0.9988, 0.8239, 0.6641], ["Sc", 0.4869, 0.221, 0.9286], ["O", 0.1322, 0.4287, 0.7849], ["O", 0.4702, 0.9727, 0.6444], ["O", 0.4957, 0.5032, 0.642]]}, "structure_after_r2scan": {"lattice_angstrom": [[9.567, 5.524, 0.0], [-9.567, 5.524, 0.0], [0.0, 0.0, 46.507]], "sites_fractional": [["Ga", 0.0011, 0.5013, 0.6034], ["Ga", 0.1674, 0.8329, 0.6028], ["Ga", 0.9991, 0.9987, 0.6019], ["Ga", 0.1649, 0.3306, 0.6029], ["Ga", 0.333, 0.667, 0.6039], ["Ga", 0.3327, 0.1664, 0.6033], ["Ga", 0.4996, 0.4977, 0.6025], ["Ga", 0.6646, 0.8299, 0.6042], ["Ga", 0.4981, 0.9981, 0.6055], ["Ga", 0.6666, 0.3334, 0.6011], ["Ga", 0.8346, 0.6662, 0.6022], ["Ga", 0.8326, 0.1647, 0.6035], ["N", 0.1682, 0.6672, 0.5895], ["N", 0.334, 0.0001, 0.59], ["N", 0.1662, 0.1657, 0.5892], ["N", 0.3321, 0.4997, 0.5899], ["N", 0.5, 0.8327, 0.5903], ["N", 0.4972, 0.3316, 0.5884], ["N", 0.6663, 0.6657, 0.5895], ["N", 0.8303, 0.9963, 0.5896], ["N", 0.6648, 0.1631, 0.5902], ["N", 0.8358, 0.5008, 0.589], ["N", 0.0016, 0.8332, 0.5888], ["N", 0.9993, 0.333, 0.5897], ["Ga", 0.167, 0.6667, 0.5476], ["Ga", 0.3339, 0.0002, 0.5479], ["Ga", 0.167, 0.1668, 0.5474], ["Ga", 0.333, 0.5002, 0.5478], ["Ga", 0.5001, 0.8335, 0.5481], ["Ga", 0.4991, 0.333, 0.5471], ["Ga", 0.6667, 0.6669, 0.5476], ["Ga", 0.8325, 0.9993, 0.5477], ["Ga", 0.666, 0.1653, 0.5479], ["Ga", 0.8342, 0.5005, 0.5473], ["Ga", 0.0005, 0.8334, 0.5472], ["Ga", 0.9999, 0.3333, 0.5477], ["N", 0.0, 0.5, 0.5337], ["N", 0.1667, 0.8333, 0.5337], ["N", 0.0, 0.0, 0.5337], ["N", 0.1667, 0.3333, 0.5337], ["N", 0.3333, 0.6667, 0.5337], ["N", 0.3333, 0.1667, 0.5337], ["N", 0.5, 0.5, 0.5337], ["N", 0.6667, 0.8333, 0.5337], ["N", 0.5, 0.0, 0.5337], ["N", 0.6667, 0.3333, 0.5337], ["N", 0.8333, 0.6667, 0.5337], ["N", 0.8333, 0.1667, 0.5337], ["Ga", 0.0, 0.5, 0.4916], ["Ga", 0.1667, 0.8333, 0.4916], ["Ga", 0.0, 0.0, 0.4916], ["Ga", 0.1667, 0.3333, 0.4916], ["Ga", 0.3333, 0.6667, 0.4916], ["Ga", 0.3333, 0.1667, 0.4916], ["Ga", 0.5, 0.5, 0.4916], ["Ga", 0.6667, 0.8333, 0.4916], ["Ga", 0.5, 0.0, 0.4916], ["Ga", 0.6667, 0.3333, 0.4916], ["Ga", 0.8333, 0.6667, 0.4916], ["Ga", 0.8333, 0.1667, 0.4916], ["N", 0.1667, 0.6667, 0.4778], ["N", 0.3333, 1.0, 0.4778], ["N", 0.1667, 0.1667, 0.4778], ["N", 0.3333, 0.5, 0.4778], ["N", 0.5, 0.8333, 0.4778], ["N", 0.5, 0.3333, 0.4778], ["N", 0.6667, 0.6667, 0.4778], ["N", 0.8333, 1.0, 0.4778], ["N", 0.6667, 0.1667, 0.4778], ["N", 0.8333, 0.5, 0.4778], ["N", 0.0, 0.8333, 0.4778], ["N", 1.0, 0.3333, 0.4778], ["Ga", 0.1667, 0.6667, 0.4358], ["Ga", 0.3333, 1.0, 0.4358], ["Ga", 0.1667, 0.1667, 0.4358], ["Ga", 0.3333, 0.5, 0.4358], ["Ga", 0.5, 0.8333, 0.4358], ["Ga", 0.5, 0.3333, 0.4358], ["Ga", 0.6667, 0.6667, 0.4358], ["Ga", 0.8333, 1.0, 0.4358], ["Ga", 0.6667, 0.1667, 0.4358], ["Ga", 0.8333, 0.5, 0.4358], ["Ga", 0.0, 0.8333, 0.4358], ["Ga", 1.0, 0.3333, 0.4358], ["N", 0.0, 0.5, 0.422], ["N", 0.1667, 0.8333, 0.422], ["N", 0.0, 0.0, 0.422], ["N", 0.1667, 0.3333, 0.422], ["N", 0.3333, 0.6667, 0.422], ["N", 0.3333, 0.1667, 0.422], ["N", 0.5, 0.5, 0.422], ["N", 0.6667, 0.8333, 0.422], ["N", 0.5, 0.0, 0.422], ["N", 0.6667, 0.3333, 0.422], ["N", 0.8333, 0.6667, 0.422], ["N", 0.8333, 0.1667, 0.422], ["Ga", 0.0, 0.5, 0.3799], ["Ga", 0.1667, 0.8333, 0.3799], ["Ga", 0.0, 0.0, 0.3799], ["Ga", 0.1667, 0.3333, 0.3799], ["Ga", 0.3333, 0.6667, 0.3799], ["Ga", 0.3333, 0.1667, 0.3799], ["Ga", 0.5, 0.5, 0.3799], ["Ga", 0.6667, 0.8333, 0.3799], ["Ga", 0.5, 0.0, 0.3799], ["Ga", 0.6667, 0.3333, 0.3799], ["Ga", 0.8333, 0.6667, 0.3799], ["Ga", 0.8333, 0.1667, 0.3799], ["N", 0.1667, 0.6667, 0.3662], ["N", 0.3333, 1.0, 0.3662], ["N", 0.1667, 0.1667, 0.3662], ["N", 0.3333, 0.5, 0.3662], ["N", 0.5, 0.8333, 0.3662], ["N", 0.5, 0.3333, 0.3662], ["N", 0.6667, 0.6667, 0.3662], ["N", 0.8333, 1.0, 0.3662], ["N", 0.6667, 0.1667, 0.3662], ["N", 0.8333, 0.5, 0.3662], ["N", 0.0, 0.8333, 0.3662], ["N", 1.0, 0.3333, 0.3662], ["H", 0.3333, 1.0, 0.3442], ["H", 0.1667, 0.1667, 0.3442], ["H", 0.3333, 0.5, 0.3442], ["H", 0.5, 0.8333, 0.3442], ["H", 0.6667, 0.6667, 0.3442], ["H", 0.6667, 0.1667, 0.3442], ["H", 0.8333, 0.5, 0.3442], ["H", 0.0, 0.8333, 0.3442], ["H", 1.0, 0.3333, 0.3442], ["Ga", 0.998, 0.5, 0.0061], ["Ga", 0.174, 0.8338, 0.9997], ["Ga", 0.0011, 0.9968, 0.998], ["Ga", 0.1673, 0.3324, 0.0056], ["Ga", 0.331, 0.6658, 0.9996], ["Ga", 0.3377, 0.1646, 0.998], ["Ga", 0.5018, 0.5012, 0.0009], ["Ga", 0.6651, 0.831, 0.9973], ["Ga", 0.516, 0.0082, 0.9999], ["Ga", 0.6617, 0.3339, 0.9987], ["Ga", 0.8386, 0.6746, 0.9984], ["Ga", 0.8059, 0.1494, 0.9986], ["N", 0.1655, 0.6632, 0.0149], ["N", 0.3424, 0.001, 0.0133], ["N", 0.1681, 0.1654, 0.0128], ["N", 0.3321, 0.4995, 0.0146], ["N", 0.5, 0.8326, 0.0131], ["N", 0.4966, 0.3327, 0.0141], ["N", 0.6699, 0.6697, 0.014], ["N", 0.8333, 0.9993, 0.0123], ["N", 0.6673, 0.1784, 0.0168], ["N", 0.8321, 0.5021, 0.013], ["N", 0.0068, 0.8348, 0.0139], ["N", 0.9915, 0.3251, 0.0102], ["Ga", 0.1684, 0.6685, 0.0566], ["Ga", 0.3356, 0.0006, 0.055], ["Ga", 0.1672, 0.164, 0.0556], ["Ga", 0.3353, 0.5017, 0.0564], ["Ga", 0.501, 0.8339, 0.055], ["Ga", 0.4992, 0.3326, 0.0554], ["Ga", 0.6677, 0.6681, 0.0553], ["Ga", 0.833, 0.9988, 0.0546], ["Ga", 0.666, 0.1682, 0.057], ["Ga", 0.8303, 0.5003, 0.0557], ["Ga", 0.0006, 0.8329, 0.0552], ["Ga", 0.9971, 0.3305, 0.0564], ["N", 0.0, 0.5, 0.0696], ["N", 0.1667, 0.8333, 0.0696], ["N", 0.0, 0.0, 0.0696], ["N", 0.1667, 0.3333, 0.0696], ["N", 0.3333, 0.6667, 0.0696], ["N", 0.3333, 0.1667, 0.0696], ["N", 0.5, 0.5, 0.0696], ["N", 0.6667, 0.8333, 0.0696], ["N", 0.5, 0.0, 0.0696], ["N", 0.6667, 0.3333, 0.0696], ["N", 0.8333, 0.6667, 0.0696], ["N", 0.8333, 0.1667, 0.0696], ["Ga", 0.0, 0.5, 0.1117], ["Ga", 0.1667, 0.8333, 0.1117], ["Ga", 0.0, 0.0, 0.1117], ["Ga", 0.1667, 0.3333, 0.1117], ["Ga", 0.3333, 0.6667, 0.1117], ["Ga", 0.3333, 0.1667, 0.1117], ["Ga", 0.5, 0.5, 0.1117], ["Ga", 0.6667, 0.8333, 0.1117], ["Ga", 0.5, 0.0, 0.1117], ["Ga", 0.6667, 0.3333, 0.1117], ["Ga", 0.8333, 0.6667, 0.1117], ["Ga", 0.8333, 0.1667, 0.1117], ["N", 0.1667, 0.6667, 0.1255], ["N", 0.3333, 1.0, 0.1255], ["N", 0.1667, 0.1667, 0.1255], ["N", 0.3333, 0.5, 0.1255], ["N", 0.5, 0.8333, 0.1255], ["N", 0.5, 0.3333, 0.1255], ["N", 0.6667, 0.6667, 0.1255], ["N", 0.8333, 1.0, 0.1255], ["N", 0.6667, 0.1667, 0.1255], ["N", 0.8333, 0.5, 0.1255], ["N", 0.0, 0.8333, 0.1255], ["N", 1.0, 0.3333, 0.1255], ["Ga", 0.1667, 0.6667, 0.1675], ["Ga", 0.3333, 1.0, 0.1675], ["Ga", 0.1667, 0.1667, 0.1675], ["Ga", 0.3333, 0.5, 0.1675], ["Ga", 0.5, 0.8333, 0.1675], ["Ga", 0.5, 0.3333, 0.1675], ["Ga", 0.6667, 0.6667, 0.1675], ["Ga", 0.8333, 1.0, 0.1675], ["Ga", 0.6667, 0.1667, 0.1675], ["Ga", 0.8333, 0.5, 0.1675], ["Ga", 0.0, 0.8333, 0.1675], ["Ga", 1.0, 0.3333, 0.1675], ["N", 0.0, 0.5, 0.1813], ["N", 0.1667, 0.8333, 0.1813], ["N", 0.0, 0.0, 0.1813], ["N", 0.1667, 0.3333, 0.1813], ["N", 0.3333, 0.6667, 0.1813], ["N", 0.3333, 0.1667, 0.1813], ["N", 0.5, 0.5, 0.1813], ["N", 0.6667, 0.8333, 0.1813], ["N", 0.5, 0.0, 0.1813], ["N", 0.6667, 0.3333, 0.1813], ["N", 0.8333, 0.6667, 0.1813], ["N", 0.8333, 0.1667, 0.1813], ["Ga", 0.0, 0.5, 0.2234], ["Ga", 0.1667, 0.8333, 0.2234], ["Ga", 0.0, 0.0, 0.2234], ["Ga", 0.1667, 0.3333, 0.2234], ["Ga", 0.3333, 0.6667, 0.2234], ["Ga", 0.3333, 0.1667, 0.2234], ["Ga", 0.5, 0.5, 0.2234], ["Ga", 0.6667, 0.8333, 0.2234], ["Ga", 0.5, 0.0, 0.2234], ["Ga", 0.6667, 0.3333, 0.2234], ["Ga", 0.8333, 0.6667, 0.2234], ["Ga", 0.8333, 0.1667, 0.2234], ["N", 0.1667, 0.6667, 0.2371], ["N", 0.3333, 1.0, 0.2371], ["N", 0.1667, 0.1667, 0.2371], ["N", 0.3333, 0.5, 0.2371], ["N", 0.5, 0.8333, 0.2371], ["N", 0.5, 0.3333, 0.2371], ["N", 0.6667, 0.6667, 0.2371], ["N", 0.8333, 1.0, 0.2371], ["N", 0.6667, 0.1667, 0.2371], ["N", 0.8333, 0.5, 0.2371], ["N", 0.0, 0.8333, 0.2371], ["N", 1.0, 0.3333, 0.2371], ["H", 0.3333, 1.0, 0.2591], ["H", 0.1667, 0.1667, 0.2591], ["H", 0.3333, 0.5, 0.2591], ["H", 0.5, 0.8333, 0.2591], ["H", 0.6667, 0.6667, 0.2591], ["H", 0.6667, 0.1667, 0.2591], ["H", 0.8333, 0.5, 0.2591], ["H", 0.0, 0.8333, 0.2591], ["H", 1.0, 0.3333, 0.2591], ["O", 0.3693, 0.4668, 0.8559], ["O", 0.8078, 0.9949, 0.9115], ["O", 0.5104, 0.1868, 0.684], ["Ti", 0.2448, 0.8252, 0.7342], ["Sc", 0.5477, 0.5272, 0.8821], ["Ti", 0.2483, 0.7223, 0.9292], ["O", 0.8498, 0.8197, 0.6874], ["O", 0.5727, 0.1058, 0.908], ["Sc", 0.8348, 0.9956, 0.6666], ["O", 0.0206, 0.5083, 0.6429], ["O", 0.0115, 0.0672, 0.7867], ["O", 0.8746, 0.1452, 0.7431], ["Sc", 0.7193, 0.3944, 0.7231], ["Sc", 0.6378, 0.9867, 0.928], ["O", 0.8081, 0.8646, 0.7497], ["O", 0.3177, 0.0019, 0.717], ["O", 0.6547, 0.3468, 0.6392], ["Ti", 0.0589, 0.5067, 0.768], ["O", 0.6758, 0.4463, 0.7953], ["O", 0.2751, 0.8744, 0.8608], ["O", 0.0154, 0.589, 0.7975], ["O", 0.1621, 0.8062, 0.9104], ["O", 0.1572, 0.823, 0.643], ["O", 0.1589, 0.5042, 0.6856], ["Sc", 0.1577, 0.6982, 0.8331], ["O", 0.1728, 0.6346, 0.7421], ["O", 0.1378, 0.2675, 0.8812], ["Sc", 0.1703, 0.9664, 0.9361], ["Sc", 0.2787, 0.2414, 0.8515], ["Sc", 0.4311, 0.1276, 0.7509], ["O", 0.3266, 0.3193, 0.6875], ["O", 0.0009, 0.9961, 0.6417], ["O", 0.0818, 0.8296, 0.7485], ["Ti", 0.1271, 0.8907, 0.8758], ["O", 0.1292, 0.037, 0.8546], ["O", 0.0101, 0.9195, 0.9049], ["Sc", 0.4464, 0.0537, 0.8724], ["Ti", 0.8389, 0.5666, 0.78], ["Sc", 0.9813, 0.3311, 0.6675], ["O", 0.4598, 0.2255, 0.8484], ["O", 0.8879, 0.7386, 0.7988], ["O", 0.0098, 0.9788, 0.9598], ["Sc", 0.9523, 0.0474, 0.8769], ["Ti", 0.5887, 0.2822, 0.8174], ["Sc", 0.9009, 0.784, 0.7287], ["O", 0.8374, 0.8653, 0.8537], ["O", 0.3331, 0.1715, 0.6434], ["O", 0.4897, 0.6085, 0.6936], ["O", 0.56, 0.3869, 0.9073], ["O", 0.1692, 0.5587, 0.9105], ["O", 0.0285, 0.7038, 0.6887], ["O", 0.0117, 0.1639, 0.6857], ["O", 0.4407, 0.8131, 0.9209], ["Ti", 0.1609, 0.1643, 0.6689], ["Ti", 0.5202, 0.3212, 0.6631], ["O", 0.5441, 0.9988, 0.8415], ["O", 0.6372, 0.4733, 0.6894], ["Sc", 0.4152, 0.912, 0.8029], ["O", 0.8771, 0.4362, 0.7551], ["O", 0.6589, 0.8243, 0.6451], ["O", 0.6641, 0.6678, 0.9142], ["O", 0.3086, 0.6342, 0.9617], ["Ti", 0.7266, 0.1024, 0.8296], ["Ti", 0.2234, 0.4578, 0.8839], ["O", 0.2737, 0.3089, 0.8126], ["Sc", 0.2784, 0.5048, 0.8199], ["Ti", 0.8396, 0.7226, 0.8392], ["Ti", 0.8435, 0.0135, 0.7705], ["Sc", 0.3278, 0.4956, 0.6659], ["O", 0.2032, 0.8251, 0.9618], ["O", 0.6605, 0.8268, 0.958], ["O", 0.3303, 0.7059, 0.8118], ["O", 0.3133, 0.8015, 0.6901], ["Ti", 0.1532, 0.6527, 0.6703], ["Ti", 0.4432, 0.4329, 0.7193], ["O", 0.3136, 0.078, 0.902], ["O", 0.3329, 0.6649, 0.6444], ["O", 0.858, 0.124, 0.8528], ["O", 0.8499, 0.1603, 0.6426], ["Sc", 0.6681, 0.5167, 0.9405], ["O", 0.7403, 0.2763, 0.8279], ["O", 0.0032, 0.7307, 0.8549], ["O", 0.1657, 0.5232, 0.851], ["O", 0.1419, 0.9996, 0.6823], ["O", 0.2211, 0.8765, 0.807], ["O", 0.8375, 0.31, 0.6973], ["O", 0.6446, 0.3377, 0.96], ["O", 0.3832, 0.5179, 0.907], ["Sc", 0.4802, 0.6539, 0.9375], ["O", 0.7107, 0.0076, 0.7952], ["O", 0.2556, 0.1133, 0.7678], ["O", 0.6358, 0.182, 0.7358], ["O", 0.685, 0.5705, 0.8503], ["O", 0.8444, 0.6917, 0.6415], ["Sc", 0.1057, 0.9356, 0.7864], ["O", 0.5089, 0.5144, 0.9623], ["Ti", 0.7517, 0.1447, 0.7172], ["Sc", 0.8376, 0.8497, 0.9323], ["Sc", 0.6656, 0.6462, 0.6686], ["O", 0.8354, 0.6785, 0.9595], ["O", 0.5047, 0.1388, 0.793], ["Sc", 0.3373, 0.0064, 0.6743], ["O", 0.6584, 0.0654, 0.9694], ["O", 0.5193, 0.3381, 0.7368], ["O", 0.3846, 0.9074, 0.7592], ["O", 0.6775, 0.9858, 0.6925], ["O", 0.3331, 0.1342, 0.9596], ["O", 0.7838, 0.5923, 0.7425], ["O", 0.3171, 0.4037, 0.7437], ["Sc", 0.191, 0.2537, 0.7751], ["Sc", 0.4995, 0.8415, 0.6697], ["O", 0.1678, 0.3223, 0.6431], ["Ti", 0.0005, 0.8212, 0.6639], ["Sc", 0.4877, 0.2078, 0.9281], ["O", 0.132, 0.409, 0.7851], ["O", 0.4726, 0.9697, 0.6447], ["O", 0.4986, 0.4983, 0.6423]]}, "definitions": "The barrier for holes is the channel's valence edge less the insulator's, and that for electrons is the insulator's conduction edge less the channel's. By our own rule, the glass's valence edge passes over one filled level for every 20 anions, which in oxides usually puts it 0.2 to 0.7 eV under the highest, and with nitrogen can put it further. Its conduction edge passes over up to as many empty levels that are spread over fewer than ten atoms.", "run_times": ["r²SCAN and HSE06 on the channel's crystal (4 atoms): 11 s on 16 vCPUs (Intel Xeon).", "melt, quench and vibrations of the glass with PET-MAD, 6 runs (108 atoms): 1,281 to 2,616 s each on 4 vCPUs (AMD EPYC, Intel Xeon).", "r²SCAN relaxation of the glass in the DFT code, 6 runs (108 atoms): 129 to 663 s each on 16 vCPUs (AMD EPYC, Intel Xeon).", "levels of the glass in the DFT code, once with HSE06 and twice with dielectric-dependent PBE0, 6 runs (108 atoms): 391 to 522 s each on 16 vCPUs (AMD EPYC, Intel Xeon).", "melt and quench of the insulator on the channel with PET-MAD, 10 runs (285 atoms): 726 to 2,627 s each on 16 vCPUs (AMD EPYC, Intel Xeon).", "r²SCAN relaxation of the stack in the DFT code, 10 runs (375 atoms): 384 to 716 s each on 16 vCPUs (AMD EPYC, Intel Xeon)."]}